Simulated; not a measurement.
{"formula": "Hf2CuSi4", "space_group": "Cmcm", "property": "orbital make-up of the electronic states", "method": {"name": "r²SCAN, with Löwdin's projections of the states", "program": "our DFT code", "known_error": "In our tests on 61 crystals, our DFT code and VASP agreed within 0.05 eV on a centre and 1 point on a share nine times in ten, but another choice of orbitals often changes a share by 10 to 60% of itself, and typically moves a centre by 0.1 eV, or by 0.3 for an early metal's d and 0.7 for a metal's p."}, "notes": ["Our DFT code projects the states on free atoms' orbitals, made orthogonal by Löwdin's method, and our own script averages over energy, so counts and shares are approximate.", "A shell's centre is the mean energy of the middle 80% of its filled states, over all its element's atoms, and its marks are the means around their 10% and 90% points. Its count includes its share of the bonds, so a formally empty shell has one too.", "Energies are from the Fermi level, and states are counted down to −12 eV, or −17 for Hf 5d and Si 3p. A shell may have gaps between its marks, so its centre is a mean and needn't be a level. Weight in a distant band can pull a mark far out, and the centre too.", "Densities of states are of both spins, and are converged to about 5%, except beside narrow peaks and in dips. Those at the Fermi level are averaged over about 0.1 eV, so beside a steep edge they take in its tail.", "The rest of the states lies in shells that aren't named, such as most elements' outer s, or in no orbital, as between the atoms. Most metals' empty p shells aren't projected on, so their neighbours' counts and shares take in part of that weight.", "These states are calculated without spin–orbit coupling, which would split Hf 5d."], "structure": {"cell": {"a": 3.662, "b": 32.474, "c": 3.654}, "sites": [["Hf", "4c", 0, 0.0468, 0.25], ["Hf", "4c", 0, 0.3236, 0.25], ["Cu", "4c", 0, 0.75, 0.25], ["Si", "4c", 0, 0.203, 0.25], ["Si", "4c", 0, 0.4759, 0.25], ["Si", "4c", 0, 0.6122, 0.25], ["Si", "4c", 0, 0.8876, 0.25]], "relaxed_in": "r²SCAN", "starting_structure": "a calculated one from the Materials Project"}, "values": {"filled_shells": {"Hf 5d": {"electrons_per_atom": 3.4, "centre_eV": -2.94, "lower_mark_eV": -7.8, "upper_mark_eV": -0.6}, "Cu 3d": {"electrons_per_atom": 9.7, "centre_eV": -3.73, "lower_mark_eV": -5.1, "upper_mark_eV": -2.2}, "Si 3p": {"electrons_per_atom": 2.8, "centre_eV": -3.79, "lower_mark_eV": -8.3, "upper_mark_eV": -1.1}}, "states_at_the_fermi_level_per_eV_per_atom": 0.25, "mean_states_per_eV_per_atom_in_ranges_from_the_fermi_level": {"−1.5 to 0 eV": 0.41, "−0.3 to 0 eV": 0.3, "0 to 0.3 eV": 0.18, "0 to 1.5 eV": 0.26}, "shares_at_the_fermi_level_percent": {"Hf 5d": 49, "Si 3p": 37, "Cu 3d": 5, "the rest": 9}, "states_at_the_fermi_level_per_eV_per_atom_of_its_element": {"Hf 5d": 0.43, "Cu 3d": 0.094, "Si 3p": 0.16}}, "ground_state": {"method": "r²SCAN", "program": "our DFT code", "energy_above_hull_meV_per_atom": 3, "magnetic_order": "none"}, "notes_on_the_results": {"notes": ["Within 1.5 eV of the Fermi level the density of states, per eV and atom and averaged over about 0.1 eV, is highest (0.58) at the lower end of that range. Within 1.5 eV of the Fermi level it is lowest (0.13) at +0.35 eV."]}, "run_times": {"this_property": ["Our DFT code, r²SCAN single point with density of states (14 atoms, 10×10×10 k-mesh, 18×18×18 k-mesh for the density of states): 1.9 min on 16 vCPUs (AMD EPYC)."]}}